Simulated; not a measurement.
{"formula": "Bi2NiTeO8", "space_group": "Cmmm", "property": "lattice thermal conductivity", "of": {"temperature_K": 300}, "method": {"name": "harmonic phonons by finite displacements in r²SCAN+U", "program": "Our DFT code for the forces and phonopy 4.13 for the interpolation, with our own scripts for the force constants and sums", "known_error": "In our tests of r²SCAN, 11 of 136 crystals with a measured structure had an imaginary mode, and in 7 crystals whose lowest mode was at 20i to 73i cm⁻¹, VASP's lay within 9 cm⁻¹ of it."}, "notes": ["Its magnetic state has less symmetry than its space group, as has any distortion that comes with it, which can split modes, and where it makes two kinds of one named point, the softer is listed.", "The electrons are smeared by 0.15 eV, which weakens any anomaly that comes from the Fermi surface.", "r²SCAN can invent an imaginary mode in a magnetic metal: in our test it gave a stable ferromagnet (hcp Co) a large one, in two programs.", "The k-points can move a metal's low modes far: in our tests a denser mesh raised one by half in one metal, and made a large imaginary one real in another.", "Wavevectors q are in the reciprocal axes of the conventional cell.", "The vibrations are calculated without spin–orbit coupling, which can shift them with such heavy atoms.", "The remaining notes are on the crystal's structure and ground state.", "r²SCAN+U can choose the wrong magnetic order, or give one to a crystal that really has none."], "caution": "Some of these results are doubtful; see the notes after them.", "structure": {"cell": {"a": 6.802, "b": 6.958, "c": 6.695}, "sites": [["Bi", "4k", 0, 0, 0.2434], ["Ni", "2b", 0.5, 0, 0], ["Te", "2c", 0.5, 0, 0.5], ["O", "4g", 0.2067, 0, 0], ["O", "4h", 0.2146, 0, 0.5], ["O", "8n", 0, 0.3202, 0.2769]], "relaxed_in": "r²SCAN+U (U = 2.4 eV on Ni)", "starting_structure": "a calculated one from the Alexandria database"}, "values": {"conductivity_W_per_m_K": null}, "ground_state": {"method": "r²SCAN+U", "program": "our DFT code", "energy_above_hull_meV_per_atom": 118, "magnetic_order": "antiferromagnetic", "kind_of_order_is_decided_in_this_method": false}, "notes_on_the_results": {"notes": ["No conductivity was calculated, since the Boltzmann equation needs every phonon to be real.", "The imaginary modes weren't calculated again with more k-points, although too few can make one where the bands are steep.", "There are imaginary modes at 7 of the 8 wavevectors that were calculated. The lowest calculated mode is 354i cm⁻¹ at q = (1/2, 1/2, 0). It has 100% of its kinetic energy on O. O moves furthest. So the crystal, as calculated, would distort at 0 K.", "The remaining notes are on the crystal's structure and ground state.", "The magnetic order is undecided, since the lowest states are too close to rank with confidence.", "The crystal comes out as a metal with its U, which suits insulators: a U favours moments, and an order of charges or orbitals that would open a gap can be missed."]}, "run_times": {"this_property": ["Our DFT code, r²SCAN+U single point, 102 runs (spin-polarised): from 41 s (24 atoms, 240 k-points) to 16 min (48 atoms, 120 k-points) on 16 vCPUs, summing to 5.7 h.", "phonopy, phonon spectrum and thermal properties from given force constants (12 atoms): 2 s on 4 vCPUs (Intel Xeon).", "phonopy, phonon density of states from given force constants (12 atoms): 1 s on 4 vCPUs (Intel Xeon).", "Together these used 91 vCPU-hours."]}}